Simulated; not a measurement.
{"material": "amorphous Si₆₂Ba₃₈ oxide", "nominal_atomic_percent": {"Ba": 14.5, "O": 61.83, "Si": 23.66}, "how_its_cells_were_made": "The learned potential PET-MAD-S 1.6 cooled 6 melts of about 101 atoms (starting temperature 3800 to 4400 K) at 85 to 96 K/ps, with its pressure corrected to DFT's, to 45% of their starting temperature, and then to 300 K in a few ps. VASP, in r²SCAN+rVV10 without spin, then relaxed each glass's atoms and volume at 0 K. Springs kept the hot anions from pairing. So fast a quench leaves more disorder than a real glass has, and the composition may really crystallise or unmix.", "cell": "Number 2 of 6. One cell's values scatter about the glass's.", "atoms_in_the_cell": {"Ba": 14, "O": 62, "Si": 24}, "structure": {"method": "A learned potential's quench, last relaxed in r²SCAN+rVV10 by our DFT code.", "cubic_cell_side_angstrom": 11.586, "positions_angstrom": {"Ba": [[3.42, 0.3, 1.69], [8.64, 4.95, 6.67], [5.03, 2.67, 6.99], [8.61, 10.44, 8.35], [0.7, 10.53, 10.53], [2.09, 3.86, 11.53], [4.69, 10.38, 7.44], [1.15, 4.18, 6.93], [11.55, 8.53, 5.52], [6.5, 2.18, 3.25], [7.72, 6.22, 1.91], [11.09, 2.07, 3.12], [4.93, 9.02, 0.05], [8.82, 1.28, 11.33]], "O": [[8.67, 0.69, 4.81], [10.54, 0.72, 9.33], [9.18, 5.28, 9.94], [5.53, 10.53, 2.37], [8.64, 7.6, 11.27], [10.11, 8.99, 1.5], [2.25, 9.17, 0.69], [5.26, 6.8, 4.19], [4.66, 5.11, 8.46], [11.46, 11.36, 1.35], [9.39, 10.17, 10.84], [7.85, 0.33, 1.89], [7.47, 5.16, 4.19], [7.33, 2.75, 5.85], [6.76, 0.3, 6.67], [5.07, 6.82, 1.58], [0.99, 10.6, 6.57], [0.72, 9.18, 2.85], [5.1, 11.52, 11.32], [2.53, 3.35, 4.7], [2.05, 0.32, 8.54], [3.09, 7.0, 7.63], [7.07, 0.51, 9.52], [0.64, 5.98, 4.18], [4.33, 1.39, 4.39], [6.05, 2.41, 10.79], [11.53, 6.41, 7.31], [6.86, 3.92, 1.18], [10.35, 7.6, 9.37], [4.43, 2.75, 1.33], [9.73, 6.66, 5.07], [3.46, 9.11, 9.32], [2.36, 1.26, 10.94], [9.31, 9.89, 5.92], [5.87, 6.79, 10.06], [10.41, 3.36, 8.55], [3.47, 5.35, 5.96], [2.53, 1.26, 6.23], [1.16, 6.84, 1.64], [10.44, 5.58, 2.65], [1.7, 1.08, 3.65], [4.45, 1.1, 9.08], [3.21, 5.56, 3.21], [10.53, 4.08, 5.0], [5.47, 7.51, 7.49], [0.15, 1.6, 7.11], [5.04, 4.17, 4.33], [0.97, 4.14, 2.14], [7.54, 9.34, 1.15], [3.13, 8.1, 2.96], [10.35, 10.65, 3.64], [3.28, 6.54, 10.2], [7.79, 9.99, 3.7], [7.93, 7.14, 8.63], [6.42, 9.26, 9.15], [2.57, 2.95, 8.83], [0.18, 5.33, 9.7], [4.76, 4.59, 11.1], [10.68, 3.37, 11.24], [5.91, 5.45, 6.36], [1.21, 7.8, 9.28], [9.11, 1.48, 7.28]], "Si": [[4.66, 5.7, 9.98], [6.4, 7.73, 8.8], [3.49, 4.62, 4.48], [0.06, 6.76, 8.84], [4.21, 6.87, 2.89], [4.49, 6.14, 7.13], [8.98, 10.64, 4.57], [8.95, 9.14, 0.35], [10.45, 1.73, 8.13], [7.91, 1.29, 6.17], [0.55, 5.61, 2.54], [11.06, 10.12, 2.27], [7.11, 10.53, 2.29], [10.58, 5.55, 4.34], [2.82, 7.7, 9.08], [2.79, 1.67, 4.63], [2.84, 1.48, 9.43], [10.51, 4.26, 9.97], [8.99, 6.89, 9.85], [1.83, 8.33, 1.96], [6.03, 5.45, 4.73], [5.55, 3.41, 0.4], [5.7, 0.89, 10.23], [1.36, 0.45, 7.05]]}}, "density": {"method": "The volume that VASP's r²SCAN+rVV10 gave after the learned potential's quench.", "known_error": "It was 4% from the measured density (root mean square) in 45 oxide glasses and dense films.", "g_per_cm3": 3.83}, "thermal_conductivity": {"method": "Calculated by the harmonic theory of Allen and Feldman, in r²SCAN+rVV10 without spin, by our plane-wave PAW DFT code. That relaxed the cell's atoms again at its volume, to 0.003 eV/Å, and found its force constants by perturbation theory, at 500 eV and Γ. They were interpolated to 4×4×4 wavevectors, with the long-ranged forces of the Born charges. A mode's diffusivity sums its couplings to the others by the heat flux, and we gave that sum's delta function a Gaussian's standard deviation of 1.3 meV, which is four spacings of the lower half of the modes. The modes have Bose–Einstein statistics, and the structure is frozen at every temperature. Anharmonicity, the long free paths of sound waves, any electrons' heat and a film's interfaces are left out.", "known_error": "It usually reads low, and it failed its check on films. For about 55 bulk oxide glasses at room temperature, it gave a median 0.8 of the measured value, and 0.65 to 1.1 for eight in ten. About a quarter of those were measured as diffusivities, which we multiplied by our own heat capacities. For 19 oxide and nitride films the median was 0.8 too, but that range was 0.5 to 1.6, and it predicted the changes between one laboratory's films no better than assuming none. In–Zn and In–Ga–Zn oxides read 0.45 to 0.75, and no oxide of Hf or Zr could be checked. Other temperatures are nearly unchecked, and the cold values can be much lower still, as Si₃N₄'s was at 100 K.", "at_300_k_w_per_m_k": 0.498, "along_x_y_and_z_at_300_k_w_per_m_k": [0.55, 0.452, 0.492], "by_temperature_w_per_m_k": {"100 K": 0.301, "150 K": 0.377, "200 K": 0.43, "250 K": 0.468, "300 K": 0.498, "400 K": 0.54, "500 K": 0.567, "600 K": 0.584}}, "dielectric_response": {"method": "Perturbation theory in r²SCAN+rVV10 by our DFT code, on a shifted 2×2×2 mesh, with the ions' part from the harmonic modes at Γ. One soft mode can dominate that part in a cell.", "known_error": "These weren't themselves checked against measurements. In 356 oxide cells both constants were a median 2% above those of a method in VASP, whose static constant erred by about 25% against measured oxides. That one was 1.6 to 1.8 times too high for five of nine films with much La or Zr, and only 0.4 to 0.6 of the four highest measured constants, those of Nb₂O₅, SrTa₂O₆, LaLuO₃ and a bismuth borate.", "electronic_dielectric_constant": 2.68, "static_dielectric_constant": 9.66, "mean_born_charges_e": {"Ba": 2.63, "O": -1.78, "Si": 3.07}}, "run_times": ["r²SCAN+rVV10 relaxation, perturbation theory with a field and Allen–Feldman sums in our DFT code (100 atoms): 494 s on 16 vCPUs (AMD EPYC)."]}